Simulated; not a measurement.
{"formula": "NiAl2O4", "space_group": "Imma", "property": "surface energy and band edges", "of": {"face": "(0 0 1)", "terminations": ["2 O, with 2 Al at 0.09 Å beneath it as cut", "Ni, with Al2O4 at 1.07 Å beneath it as cut"]}, "method": {"name": "r²SCAN+U (U = 2.4 eV on Ni) on a slab", "program": "dft"}, "notes": ["The cut breaks 12.0 Al–O (1.90 to 1.92 Å) and 6.0 Ni–O (1.96 Å) bonds per nm², for the two new faces together.", "The slab's two sides differ, so its energy and stress are their means, and any pair of numbers is in the order of the terminations.", "With a U, the d or f electrons at a face may have several states, and no other was sought.", "The slab is bare and stoichiometric. A learned potential (PET-OMat) chose its cut.", "The remaining notes are on the crystal's structure and ground state.", "In our tests on oxides of divalent Mn or Ni, the gap in r²SCAN with a U was mostly too narrow, by up to 1.8 eV.", "r²SCAN+U can choose the wrong magnetic order, or give one to a crystal that really has none."], "caution": "Some of these results are doubtful; see the notes after them.", "values": {"mean_surface_energy_J_per_m2": null, "ionisation_energy_eV": null, "electron_affinity_eV": null}, "structure": {"cell": {"a": 5.689, "b": 5.861, "c": 7.936}, "sites": [["Ni", "4e", 0, 0.25, 0.6344], ["Al", "4a", 0, 0, 0], ["Al", "4c", 0.25, 0.25, 0.25], ["O", "8h", 0, 0.0358, 0.2382], ["O", "8i", 0.2214, 0.25, 0.0096]], "relaxed_in": "r²SCAN+U (U = 2.4 eV on Ni)", "starting_structure": "a calculated one from the Materials Project", "slab": {"atoms": 84, "thickness_A": 23.8, "surface_cell": {"a": 5.69, "b": 5.86, "gamma": 90.0}}}, "ground_state": {"method": "r²SCAN+U", "program": "dft", "energy_above_hull_meV_per_atom": 60, "magnetic_order": "antiferromagnetic"}, "notes_on_the_results": {"notes": ["As cut, the slab has an electric field inside, from a polar cut or from charge that passes between its sides, and it wasn't relaxed. Another termination of this face needn't have one. Such a field tilts a slab's levels, and makes its energy depend on its thickness. So its figures are unreliable, and none is given as a value.", "The remaining notes are on the crystal's structure and ground state.", "The crystal's relaxation began in space group Fd-3m with 14 atoms in the primitive cell, and didn't keep that symmetry.", "The crystal lies 60 meV per atom above another structure of this formula, one from OQMD in space group P4_122."], "on_the_method": {"known_error": "None applies, since it gives no value."}}, "run_times": {"this_property": ["The learned potential PET-OMat, first guess at the structure, which DFT may not use (28 atoms): 15 s on 4 vCPUs (Intel Xeon).", "The learned potential PET-OMat, screening and relaxations of candidate slabs, 7 runs: from 7 s (at most 96 atoms) to 10 min (at most 200 atoms, 6 faces) on 16 vCPUs, summing to 25 min.", "r²SCAN+U relaxation in a fixed cell, with its SCF unconverged (84 atoms, 6 k-points, spin-polarised, cell with vacuum): 12 min on 16 vCPUs (AMD EPYC).", "r²SCAN+U relaxation in a fixed cell (84 atoms, 6 k-points, spin-polarised, cell with vacuum, 7 steps): 57 min on 32 vCPUs (AMD EPYC).", "r²SCAN+U relaxation in a fixed cell (140 atoms, 6 k-points, spin-polarised, cell with vacuum, 7 steps): 1.9 h on 16 vCPUs (AMD EPYC).", "r²SCAN+U single point, 7 runs (spin-polarised): from 17 s (28 atoms, 4×4×4 k-mesh) to 55 min (140 atoms, 9 k-points, cell with vacuum) on 16 vCPUs (AMD EPYC), summing to 79 min.", "r²SCAN+U single point (28 atoms, 54 k-points, spin-polarised): 68 s on 4 vCPUs (AMD EPYC).", "r²SCAN+U single point, 5 runs (spin-polarised, cell with vacuum): from 24 min (84 atoms, 100 k-points) to 3.4 h (224 atoms, 8 k-points) on 32 vCPUs, summing to 6.6 h.", "r²SCAN+U single point with band energies (140 atoms, 9 k-points, bands at 20 k-points, spin-polarised, cell with vacuum): 81 min on 16 vCPUs (AMD EPYC).", "r²SCAN+U single point with band energies (28 atoms, 36 k-points, bands at 1 k-point, spin-polarised): 35 s on 4 vCPUs (AMD EPYC).", "r²SCAN+U single point, with its SCF unconverged (84 atoms, 16 k-points, spin-polarised, cell with vacuum): 20 min on 16 vCPUs (Intel Xeon).", "r²SCAN+U single point, with its SCF unconverged, 2 runs (224 atoms, spin-polarised, cell with vacuum): 50 min (6 k-points) and 2.4 h (8 k-points) on 32 vCPUs.", "r²SCAN+U single point, out of memory, 4 runs (224 atoms, spin-polarised, cell with vacuum): from 14 s (6 k-points) to 2.0 min (30 k-points) on 32 vCPUs, summing to 4.5 min.", "HSE06 single point with band energies (28 atoms, 36 k-points, bands at 1 k-point, spin-polarised): 4.4 min on 16 vCPUs (AMD EPYC).", "Together these used 437 vCPU-hours.", "These runs were for 5 cuts of its faces together."]}}